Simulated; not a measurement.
{"material": "amorphous Ta₇₁Hf₂₉ oxide", "nominal_atomic_percent": {"Hf": 8.64, "O": 70.19, "Ta": 21.16}, "how_its_cells_were_made": "The learned potential PET-MAD-S 1.6 cooled 6 melts of about 104 atoms (starting temperature 4200 to 4500 K) at 92 to 99 K/ps, with its pressure corrected to DFT's, to 45% of their starting temperature, and then to 300 K in a few ps. VASP, in r²SCAN+rVV10 without spin, then relaxed each glass's atoms and volume at 0 K. Springs kept the hot anions from pairing. So fast a quench leaves more disorder than a real glass has, and the composition may really crystallise or unmix.", "cell": "Number 4 of 6. One cell's values scatter about the glass's.", "atoms_in_the_cell": {"Hf": 9, "O": 73, "Ta": 22}, "structure": {"method": "A learned potential's quench, last relaxed in r²SCAN+rVV10 by our DFT code.", "cubic_cell_side_angstrom": 11.274, "positions_angstrom": {"Hf": [[3.96, 10.48, 0.79], [4.02, 5.24, 1.4], [4.26, 9.97, 4.25], [3.05, 1.66, 5.43], [0.77, 10.36, 0.2], [8.95, 11.27, 0.64], [10.21, 2.73, 11.21], [1.88, 7.43, 10.64], [11.16, 2.34, 7.76]], "O": [[2.38, 2.85, 8.85], [0.88, 2.68, 11.05], [10.5, 4.1, 1.59], [0.23, 7.79, 6.93], [2.87, 6.3, 2.54], [10.19, 9.71, 1.37], [6.87, 5.97, 9.62], [4.54, 4.81, 8.79], [10.0, 9.47, 8.22], [4.77, 7.89, 4.23], [2.26, 0.21, 10.69], [2.55, 8.7, 3.91], [6.22, 1.42, 3.47], [2.44, 11.08, 4.79], [3.25, 7.74, 9.13], [9.98, 4.4, 4.63], [4.63, 5.35, 4.48], [4.28, 11.2, 2.66], [8.35, 1.46, 10.67], [8.62, 1.84, 4.35], [7.1, 6.62, 4.03], [3.76, 1.04, 7.47], [0.06, 4.48, 6.95], [1.68, 5.32, 4.69], [4.59, 2.04, 9.78], [1.13, 2.38, 6.03], [8.04, 4.08, 7.45], [9.51, 6.46, 8.6], [9.68, 6.75, 2.51], [7.8, 11.2, 2.18], [4.74, 9.68, 6.25], [7.74, 8.48, 2.03], [0.06, 10.35, 5.52], [3.26, 3.67, 0.49], [8.31, 9.83, 10.58], [3.69, 1.28, 0.91], [6.97, 3.38, 9.76], [4.86, 8.94, 1.81], [1.2, 10.69, 2.2], [0.66, 6.38, 0.61], [3.6, 3.43, 6.35], [7.19, 0.53, 6.06], [6.1, 2.07, 0.86], [6.67, 0.27, 8.79], [9.36, 7.28, 11.1], [9.55, 1.77, 1.71], [0.21, 2.71, 3.59], [3.38, 2.39, 3.65], [3.74, 6.3, 11.01], [5.24, 7.29, 7.75], [5.23, 3.88, 2.45], [6.31, 9.84, 3.99], [7.58, 8.48, 8.67], [1.07, 6.17, 9.17], [0.31, 0.42, 8.04], [9.18, 4.67, 10.94], [0.26, 8.77, 10.26], [4.78, 0.58, 5.28], [4.89, 9.96, 8.51], [2.49, 9.07, 0.38], [8.95, 9.93, 4.14], [10.06, 3.22, 9.19], [2.96, 7.26, 6.21], [5.73, 10.92, 11.09], [2.15, 9.62, 7.56], [9.51, 2.07, 6.78], [5.58, 8.22, 10.47], [11.19, 8.48, 3.65], [10.73, 0.53, 11.06], [5.79, 6.23, 1.91], [5.98, 2.29, 7.34], [6.89, 3.76, 5.11], [8.03, 4.18, 2.72]], "Ta": [[1.14, 9.92, 3.89], [7.52, 0.04, 4.02], [6.11, 7.93, 2.77], [5.03, 6.58, 9.46], [2.66, 2.19, 10.72], [7.71, 2.52, 6.28], [9.5, 8.71, 2.8], [10.18, 5.92, 0.94], [3.71, 8.47, 7.4], [6.51, 4.91, 3.63], [4.79, 1.94, 2.42], [6.41, 9.69, 9.67], [9.58, 3.07, 3.14], [5.39, 0.18, 7.13], [6.43, 1.65, 10.4], [0.49, 3.94, 5.0], [0.32, 9.96, 7.3], [4.17, 3.12, 8.06], [8.19, 4.67, 9.23], [3.27, 6.55, 4.39], [9.23, 8.4, 9.57], [11.21, 6.21, 7.77]]}}, "density": {"method": "The volume that VASP's r²SCAN+rVV10 gave after the learned potential's quench.", "known_error": "It was 4% from the measured density (root mean square) in 45 oxide glasses and dense films.", "g_per_cm3": 7.83}, "thermal_conductivity": {"method": "Calculated by the harmonic theory of Allen and Feldman, in r²SCAN+rVV10 without spin, by our plane-wave PAW DFT code. That relaxed the cell's atoms again at its volume, to 0.003 eV/Å, and found its force constants by perturbation theory, at 500 eV and Γ. They were interpolated to 4×4×4 wavevectors, with the long-ranged forces of the Born charges. A mode's diffusivity sums its couplings to the others by the heat flux, and we gave that sum's delta function a Gaussian's standard deviation of 1.1 meV, which is four spacings of the lower half of the modes. The modes have Bose–Einstein statistics, and the structure is frozen at every temperature. Anharmonicity, the long free paths of sound waves, any electrons' heat and a film's interfaces are left out.", "known_error": "It usually reads low, and it failed its check on films. For about 55 bulk oxide glasses at room temperature, it gave a median 0.8 of the measured value, and 0.65 to 1.1 for eight in ten. About a quarter of those were measured as diffusivities, which we multiplied by our own heat capacities. For 19 oxide and nitride films the median was 0.8 too, but that range was 0.5 to 1.6, and it predicted the changes between one laboratory's films no better than assuming none. In–Zn and In–Ga–Zn oxides read 0.45 to 0.75, and no oxide of Hf or Zr could be checked. Other temperatures are nearly unchecked, and the cold values can be much lower still, as Si₃N₄'s was at 100 K.", "at_300_k_w_per_m_k": 0.685, "along_x_y_and_z_at_300_k_w_per_m_k": [0.681, 0.741, 0.632], "by_temperature_w_per_m_k": {"100 K": 0.353, "150 K": 0.477, "200 K": 0.568, "250 K": 0.635, "300 K": 0.685, "400 K": 0.75, "500 K": 0.788, "600 K": 0.812}}, "dielectric_response": {"method": "Perturbation theory in r²SCAN+rVV10 by our DFT code, on a shifted 2×2×2 mesh, with the ions' part from the harmonic modes at Γ. One soft mode can dominate that part in a cell.", "known_error": "These weren't themselves checked against measurements. In 356 oxide cells both constants were a median 2% above those of a method in VASP, whose static constant erred by about 25% against measured oxides. That one was 1.6 to 1.8 times too high for five of nine films with much La or Zr, and only 0.4 to 0.6 of the four highest measured constants, those of Nb₂O₅, SrTa₂O₆, LaLuO₃ and a bismuth borate.", "electronic_dielectric_constant": 4.25, "static_dielectric_constant": 20.1, "mean_born_charges_e": {"Hf": 5.23, "O": -2.5, "Ta": 6.17}}, "run_times": ["r²SCAN+rVV10 relaxation, perturbation theory with a field and Allen–Feldman sums in our DFT code (104 atoms): 861 s on 16 vCPUs (AMD EPYC)."]}